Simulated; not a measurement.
{"formula": "MgPdF4", "space_group": "Cmmm", "property": "magnetic ground state among collinear orders", "method": {"name": "r²SCAN", "program": "dft", "known_error": "On insulators without a U in our tests, it told rightly whether a magnet has a net moment or is an antiferromagnet in 124 of 135, missed measured ordered moments by 0.4 μB on average, and gave an order to 9 of 22 that really have none. Its competing phases and elements may have used one too. Put on one zero, their energies agreed within 0.13 meV per atom in nine of ten, but about one magnetic run in fifty ended in another state."}, "notes": ["The moments are spins alone, and a site's is that within a sphere whose radius is about 0.4 of its atom's shortest bond.", "A label such as F1 counts that element's sites, in the structure's order."], "caution": "Some of these results are doubtful; see the notes after them.", "structure": {"cell": {"a": 6.847, "b": 6.899, "c": 3.179}, "sites": [["Mg", "2a", 0, 0, 0], ["Pd", "2c", 0.5, 0, 0.5], ["F", "4h", 0.1827, 0, 0.5], ["F", "4i", 0, 0.2855, 0]], "relaxed_in": "r²SCAN", "starting_structure": "a calculated one from the Alexandria database"}, "values": {"magnetic_order": "antiferromagnetic", "kind_of_order_is_decided_in_this_method": true, "net_moment_μB_per_formula_unit": 0.0, "site_moments_μB": {"Pd": [1.44, -1.44], "F1": [0.06, -0.06], "F2": [0.13, -0.13]}, "list_of_orders": [{"order": "the ground state's order (spins opposed in none of the Pd–Pd pairs at 3.18 Å and half at 4.86 Å)", "energy_meV_per_magnetic_atom": -5.4}, {"order": "spins opposed in none of the Pd–Pd pairs at 3.18 Å and all at 4.86 Å", "energy_meV_per_magnetic_atom": -1.9}, {"order": "parallel spins", "energy_meV_per_magnetic_atom": 0}, {"order": "spins opposed in all of the Pd–Pd pairs at 3.18 Å and half at 4.86 Å", "energy_meV_per_magnetic_atom": 2.0}]}, "ground_state": {"method": "r²SCAN", "program": "dft", "energy_above_hull_meV_per_atom": 34}, "notes_on_the_results": {"notes": ["By their coarse meshes of k-points, the list's energies can be several meV off.", "Spins are parallel out to 3.18 Å, and opposed in half of the Pd–Pd pairs at 4.86 Å and in half at 5.81 Å. The spins form alternating (110) layers, 4.9 Å apart.", "This is the lowest state found from nine collinear starts. The list's distances and energies, per Pd, are from rougher runs with fewer k-points, on the structure relaxed from parallel spins. With the full k-points, and relaxed only where that promised a gain, this state lies 5.4 meV per Pd below parallel spins. Relaxing this order promised next to no gain, so its structure is the one to which the parallel start relaxed. The list leaves out further states, from +2.3 up.", "Without a U, the gap in r²SCAN of a compound with moments on an open d shell can be several times too narrow."]}}